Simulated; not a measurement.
{"formula": "Rh4Zn2SnGe", "space_group": "P4/mmm", "property": "Mössbauer parameters", "of": {"nucleus": "119Sn"}, "method": {"name": "r²SCAN", "program": "dft", "known_error": "In our tests its isomer shifts missed 27 measured ones by 0.12 mm/s on average, and its splittings were typically a quarter off, and too large for tin(II)."}, "notes": ["The parameters are for atoms at rest. Velocities are for the γ ray of 23.87 keV. The splitting has the sign of eQVzz, for the excited level's tabulated quadrupole moment Q of −132 mb (Stone, IAEA, INDC(NDS)-0833, 2021).", "The isomer shift is against CaSnO₃ or SnO₂, from the density at the nucleus by a straight line that is fitted to the measured shifts of 27 sites. How well it ranks similar crystals hasn't been tested.", "Spin–orbit coupling is left out, which can move the gradients at and beside Sn. In our tests it moved some heavy elements' by next to nothing, and Bi's in Bi₂Se₃ by over half."], "structure": {"cell": {"a": 4.189, "c": 6.471}, "sites": [["Rh", "4i", 0, 0.5, 0.2343], ["Zn", "1a", 0, 0, 0], ["Zn", "1d", 0.5, 0.5, 0.5], ["Sn", "1b", 0, 0, 0.5], ["Ge", "1c", 0.5, 0.5, 0]], "relaxed_in": "r²SCAN", "starting_structure": "a calculated one from the Open Quantum Materials Database"}, "values": {"sites": {"Sn": {"isomer_shift_mm_per_s": 1.21, "quadrupole_splitting_mm_per_s": 0.43, "Vzz_1e21_V_per_m2": -5.14, "asymmetry": 0, "Vzz_axis": "along c"}}}, "ground_state": {"method": "r²SCAN", "program": "dft", "energy_above_hull_meV_per_atom": 37, "magnetic_order": "none"}, "notes_on_the_results": {"notes": ["By Löwdin's projections, Sn's valence shell holds 1.34 s and 2.97 p electrons, of which the p orbital along the axis of Vzz holds 1.00 electrons, and the two across it 0.98 each on average. These counts move charge from anions to cations, so they compare only between sites with like neighbours, and to about 0.03 electron. In our tests an imbalance of under 0.2 electron followed the gradient poorly. In a few test crystals an s electron was worth about +3.6 mm/s of shift, and a p electron −0.4."]}, "run_times": {"this_property": ["r²SCAN single point with electric field gradients (8 atoms, 3,528 k-points): 15 s on 16 vCPUs (AMD EPYC).", "r²SCAN single point with electric field gradients (8 atoms, 1,620 k-points): 31 s on 4 vCPUs (AMD EPYC).", "r²SCAN single point (8 atoms, 720 k-points): 19 s on 4 vCPUs (AMD EPYC).", "Together these used 7.3 vCPU-minutes."]}}